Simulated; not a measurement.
{"formula": "NaCd2F5", "space_group": "Cmcm", "property": "band gap", "method": {"name": "HSE06, without phonons or spin–orbit coupling, but for the values that name the coupling", "program": "dft"}, "notes": ["HSE06's band edges were sought on its k-mesh, at points where the ground state's bands lie at or near their edges, and where its own levels pointed to a narrower gap. So a place that symmetry doesn't fix is usually taken from those bands, and is only rough.", "Coordinates of k are in the reciprocal axes of the conventional cell."], "structure": {"cell": {"a": 4.26, "b": 11.258, "c": 11.087}, "sites": [["Na", "4c", 0, 0.1906, 0.25], ["Cd", "8f", 0, 0.1376, 0.5664], ["F", "4c", 0, 0.7808, 0.25], ["F", "8f", 0, 0.05, 0.1124], ["F", "8f", 0, 0.3008, 0.0659]], "relaxed_in": "r²SCAN", "starting_structure": "a calculated one from the Alexandria database"}, "values": {"band_gap_eV": 5.44, "gap_type": "indirect", "valence_top_at": "near k = (0.4, 1, 0)", "conduction_bottom_at": "Γ", "least_direct_gap_eV": 5.63, "least_direct_gap_at": "Γ", "band_gap_with_spin_orbit_eV": 5.43}, "ground_state": {"method": "r²SCAN", "program": "dft", "energy_above_hull_meV_per_atom": 56, "band_gap_eV": 4.07, "magnetic_order": "none"}, "notes_on_the_results": {"notes": ["The gap with spin–orbit coupling is HSE06's, less the 0.01 eV that the coupling takes from the gap in r²SCAN on this structure."], "on_the_method": {"known_error": "In our tests on ten ionic halides to which it gave 4 to 6 eV, HSE06 was 1.1 to 2.6 eV narrower than the measured band gap."}}, "run_times": {"this_property": ["HSE06 single point with band energies (16 atoms, 24 k-points, bands at 4 k-points): 20 s on 16 vCPUs (Intel Xeon).", "r²SCAN+SOC single point with band energies (16 atoms, 40 k-points, with a search for the band edges over many further k-points): 9 s on 16 vCPUs (AMD EPYC).", "Together these used 7.7 vCPU-minutes.", "Of these, the runs added for a study of the band edges with spin–orbit coupling (methods run: r²SCAN+SOC) used 2.4 vCPU-minutes.", "A calculation may also rest on runs that weren't added for it."]}}